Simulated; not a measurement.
{"step": "(EtCp)* + O* → cyclo[C(CH2CH2)CHCHCHCH]* + OH*", "abbreviations": {"EtCp": "ethylcyclopentadienyl, C7H9"}, "face": "Mo(110)", "about": "Part of a network of reactions for the thermal atomic layer deposition of Mo on itself. The slab was cut from the crystal at rev-vdW-DF2's lattice (a = 3.149 Å), and is 6.7 Å thick, with its lowest 50% of atoms held. In rev-vdW-DF2's tests of this slab with Cl, CO and an adatom, a finer k-mesh than the energies' moved an energy of adsorption by up to 0.03 eV (1.5%), a wider cell (where the site was the same) by 0.02 eV (0.8%), and more held layers by 0.02 eV (0.9%), where the percentages are of those energies' mean size. ", "method": "Plane-wave PAW DFT in our DFT code. rev-vdW-DF2 made the structures and vibrations, from starts that learned potentials proposed, and r²SCAN+rVV10, optB88-vdW and RPBE are single points on those structures. optB88-vdW is close kin to rev-vdW-DF2, so their agreement shows little, and RPBE has no dispersion, so it binds large fragments too weakly. A star marks what is adsorbed. Each fragment is alone in its cell on a clean face, where a film that grows is crowded and rough. Energies are electronic, with no zero-point energy unless they say so. The slab is Mo64, with its lowest 32 atoms held, in a cell of 1.12 nm² by 25 Å, with a dipole correction. Its k-mesh is 2×2 shifted for structures and 3×3 for energies, which are extrapolated from a Gaussian smearing of 0.2 eV. Each energy had a search for lower electronic states. rev-vdW-DF2's also tested for a magnet, and the other methods have spin only where it found one. Wavenumbers are with the slab held still, so by the reduced mass the stretch of a bond to one of its atoms is too low, by up to about half where that atom is much the lighter. Reactants and products are each at their lowest found, and apart, from runs that aren't among those timed here. Atoms count as bonded within 1.22 times the sum of their covalent radii plus 0.1 Å, and hollows of different stacking aren't told apart.", "search": "The learned potential PET-MAD began 18 scans and 40 guesses with the bonds half made, and refined the lowest, which it also tried at 24 other places. Another learned potential climbed from 32 copies of the lowest tops. DFT tried 4 of the lowest paths, and a lower one may exist. Moves between sites and conformers are taken to be faster than the step. One calculator jumped between all these structures, which is the likely cause of any warning on its trajectory's energy.", "known_errors": ["Against 15 barriers of small molecules on Ru, Rh, Ir and NiAl, derived from measurements (three are those of functionals that match molecular beams, one of them RPBE), the mean absolute error was 0.41 eV (46% of the mean size) in rev-vdW-DF2, 0.50 (55%) in r²SCAN+rVV10, 0.35 (39%) in optB88-vdW and 0.16 (18%) in RPBE. On average rev-vdW-DF2 put the 7 from the gas 0.56 eV (77%) too low, the 5 splittings on the surface 0.29 eV (31%) too low and the 3 recombinations 0.28 eV (22%) too high. In rev-vdW-DF2, 29 differences between them of over 0.2 eV (0.87 on average) were 58% off, and 86% had the right sign. So rev-vdW-DF2 missed our pass mark (0.2 eV and 25%, with differences under 50% off and 85% right in sign). RPBE met it. Trends between faces are barely tested. No measured case had a halogen, a precursor or a large ligand, or was on Mo or a silicide.", "A random 162 steps were searched again on PET-MAD alone, about three times as hard and from another seed. In rev-vdW-DF2 its top was over 0.1 eV lower (about 14% of a typical barrier) in 24, and that much higher in 11. Only 10 of the lower ones were converged saddles that lead to the products, and those were at most 0.5 eV lower.", "As a test of the program alone, VASP made r²SCAN+rVV10 single points on the same structures for 1099 steps of smaller fragments without spin. Its barriers differed from our DFT code's by a mean 0.004 eV (0.6% of their mean size), and by at most 0.03."], "outcome": "The top is a saddle that was converged on DFT's forces, with a negative curvature along its mode. DFT relaxations from its two sides gave the structures before and after it. Those could stop at 0.05 eV/Å, so either may be a shelf and no true minimum.", "top_above_the_reactants_eV": {"rev-vdW-DF2": 1.38, "r²SCAN+rVV10": 1.36, "optB88-vdW": 1.46, "RPBE": 1.76, "range": "0.40 eV, 27% of their mean size (0.10 eV without RPBE)"}, "reaction_energy_eV": {"rev-vdW-DF2": 0.55, "r²SCAN+rVV10": 0.5, "optB88-vdW": 0.64, "RPBE": 0.98, "range": "0.48 eV, 72% of their mean size (0.14 eV without RPBE)", "signs": "agree"}, "rates": {"about": "By transition-state theory, at kT/h over the highest in free energy of the top and the two sides, with no tunnelling, diffusion or count of equivalent paths. Where two fragments meet, a constant is per site, and is to be multiplied by both coverages. The adsorbate's atoms vibrate harmonically on a rigid slab, with imaginary modes and those under 50 cm⁻¹ raised to that, which understates the entropy of what is loosely bound.", "°C": [200, 300, 400], "forward": {"rev-vdW-DF2_zero_point_change_to_the_top_eV": -0.2, "rev-vdW-DF2_prefactor_over_the_top_at_300_°C_per_s": "8.6e+11", "log10_rate_constant_per_s": {"rev-vdW-DF2": [-0.6, 1.6, 3.2], "r²SCAN+rVV10": [-0.4, 1.8, 3.3], "optB88-vdW": [-1.5, 0.9, 2.5], "RPBE": [-4.7, -1.8, 0.3], "range": [4.3, 3.6, 3.0], "range_without_RPBE": [1.1, 0.9, 0.8]}}, "backward": {"rev-vdW-DF2_zero_point_change_to_the_top_eV": -0.15, "rev-vdW-DF2_prefactor_over_the_top_at_300_°C_per_s": "1.1e+13", "log10_rate_constant_per_s": {"rev-vdW-DF2": [5.8, 7.1, 8.0], "r²SCAN+rVV10": [5.4, 6.8, 7.7], "optB88-vdW": [5.9, 7.2, 8.1], "RPBE": [6.3, 7.5, 8.3], "range": [0.9, 0.7, 0.6], "range_without_RPBE": [0.5, 0.4, 0.4]}}}, "in_rev-vdW-DF2": {"apart": {"(EtCp)*": "C to 1 Mo; C to 2 Mo (×4)", "O*": "O to 3 Mo", "cyclo[C(CH2CH2)CHCHCHCH]*": "C to 2 Mo (×5); H to 1 Mo; C to 1 Mo", "OH*": "O to 3 Mo"}, "along_the_path": {"before": {"eV_against_the_top_on_the_structures_mesh": -1.37, "parting_C1–H2_Å": 1.12, "forming_H2–O17_Å": 2.5, "bonded": "C to 2 Mo (×2); C to 1 Mo (×2); C to 3 Mo; O to 3 Mo"}, "top": {"eV_against_the_top_on_the_structures_mesh": 0.0, "parting_C1–H2_Å": 1.6, "forming_H2–O17_Å": 1.12, "bonded": "C to 1 Mo (×3); C to 2 Mo (×2); C to 3 Mo; O to 3 Mo"}, "after": {"eV_against_the_top_on_the_structures_mesh": -0.37, "parting_C1–H2_Å": 3.05, "forming_H2–O17_Å": 0.97, "bonded": "C to 1 Mo (×3); C to 2 Mo (×2); C to 3 Mo; O to 3 Mo"}}, "at_the_top": {"bonds_to_the_slab_Å": {"C1–Mo(s)": [2.3], "C8–Mo(s)": [2.51, 2.65], "C9–Mo(s)": [2.49, 2.6], "C11–Mo(s)": [2.17], "C13–Mo(s)": [2.44, 2.59, 2.64], "C15–Mo(s)": [2.18], "O17–Mo(s)": [2.15, 2.18, 2.2]}, "own_bonds_Å": {"C1–C5": 1.53, "C5–C8": 1.51, "C8–C9": 1.47, "C9–C11": 1.46, "C11–C13": 1.48, "C8–C15": 1.46, "C13–C15": 1.47}, "bader_charge_e": -1.97, "bader_charges_e": {"C1": -0.41, "C5": 0.06, "C8": -0.17, "C9": -0.22, "C11": -0.21, "C13": -0.28, "C15": -0.22, "O17": -1.19}, "work_function_eV": {"clean": 4.84, "with_it": 4.05}, "d_band_centre_of_the_bonded_atoms_when_clean_eV": -0.21, "largest_move_of_a_slab_atom_Å": 0.17, "wavenumbers_cm-1": "702i 107 123 140 192 224 236 259 280 300 329 394 410 484 568 590 591 643 674 684 744 776 837 856 878 917 939 962 969 991 1023 1098 1120 1144 1190 1227 1240 1245 1300 1310 1344 1413 1480 2709 2830 2847 2901 2931 3061 3073 3083", "structure_Å": "C1 0.00 0.00 2.41; H2 -1.10 0.98 1.77; H3 -0.02 0.82 3.15; H4 1.11 -0.18 2.30; C5 -0.70 -1.25 2.94; H6 -1.80 -1.15 2.85; H7 -0.49 -1.38 4.03; C8 -0.25 -2.53 2.26; C9 -1.06 -3.75 2.24; H10 -2.06 -3.78 2.66; C11 -0.17 -4.92 2.25; H12 -0.35 -5.80 2.86; C13 1.17 -4.36 1.99; H14 2.08 -4.95 2.27; C15 1.16 -2.91 2.25; H16 1.92 -2.39 2.84; O17 -1.93 1.61 1.37; Mo(s) 0.47 -0.05 0.15; Mo(s) -1.47 -2.59 0.07; Mo(s) 1.27 -2.60 0.10; Mo(s) -0.51 -5.17 0.12; Mo(s) 2.30 -5.20 0.00; Mo(s) -3.31 2.57 0.03; Mo(s) -2.35 -0.06 0.01; Mo(s) -0.49 2.55 0.03"}}, "run_times": ["a search for a fragment's poses with the learned potential PET-MAD (80 atoms): 441 s on 16 vCPUs (AMD EPYC).", "a search for a step's saddles with the learned potential PET-MAD (81 atoms): 908 s on 16 vCPUs (AMD EPYC).", "rev-vdW-DF2 search for a saddle and its ends in our DFT code, with the learned potential PET-MAD choosing the steps, 2 runs (81 atoms): 601 to 1,362 s each on 16 vCPUs (AMD EPYC).", "rev-vdW-DF2 relaxation of a slab in our DFT code (64 atoms): 29 s on 16 vCPUs (AMD EPYC).", "rev-vdW-DF2 single point on a slab in our DFT code, with a search for lower electronic states, 3 runs (64 to 81 atoms): 20 to 485 s each on 16 vCPUs (AMD EPYC).", "r²SCAN+rVV10 single point on a slab in our DFT code, with a search for lower electronic states, 2 runs (64 to 81 atoms): 166 to 259 s each on 16 vCPUs (AMD EPYC, Intel Xeon).", "optB88-vdW single point on a slab in our DFT code, with a search for lower electronic states, 2 runs (64 to 81 atoms): 41 to 54 s each on 16 vCPUs (AMD EPYC).", "RPBE single point on a slab in our DFT code, with a search for lower electronic states, 2 runs (64 to 81 atoms): 45 to 92 s each on 16 vCPUs (AMD EPYC).", "searches for saddles and their ends with a learned potential, and not DFT (81 atoms): 30 s on one shared H100.", "rev-vdW-DF2 force constants of an adsorbate by finite differences in our DFT code, 3 runs (81 atoms): 623 to 675 s each on 16 vCPUs (AMD EPYC, Intel Xeon)."]}